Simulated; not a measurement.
{"formula": "Rb2LiLuCl6", "space_group": "Fm-3m", "property": "relaxed structure and formation energy", "method": {"name": "r²SCAN+rVV10", "program": "dft"}, "notes": ["A learned potential took the relaxation's first steps, and DFT finished it. No distortion of lower symmetry was looked for, except any that an order of spins or orbitals brings, so the crystal may be unstable against one.", "The hull is built from a list of measured and predicted phases of these elements, in the same method. Most of those were relaxed by a learned potential and then loosely by DFT, which in a few left the potential's cell as it was.", "The formation energy is relative to bcc Rb, bcc Li, hcp Lu (ferromagnetic in r²SCAN+rVV10, unlike the real metal; the moments lower that metal by about 25 meV per Lu atom) and Cl₂ molecules.", "Our list of phases has no other structure of this formula, so none was compared.", "The gap of a halide in r²SCAN+rVV10 is typically 25 to 35% too narrow, by our tests."], "values": {"formation_energy_eV_per_atom": -2.467, "energy_above_hull_meV_per_atom": 0, "cohesive_energy_eV_per_atom": 4.04, "band_gap_eV": 5.8, "gap_is_direct": true, "least_direct_gap_eV": 5.8, "density_g_per_cm3": 3.59, "volume_Å3_per_atom": 26.19, "magnetic_order": "none", "dimensions_of_bonding": 3, "is_polar": false, "nearest_neighbours_Å": {"Li–Cl": 2.52, "Lu–Cl": 2.56, "Rb–Cl": 3.59}, "neighbours": {"Rb": "12 Cl at 3.59 Å [RbCl₁₂ cuboctahedron]", "Li": "6 Cl at 2.52 Å [LiCl₆ octahedron]", "Lu": "6 Cl at 2.56 Å [LuCl₆ octahedron]", "Cl": "1 Li at 2.52 Å, 1 Lu at 2.56 Å and 4 Rb at 3.59 Å"}, "lowest_mixture_of_other_formulas": [{"formula": "Rb2LuCl5", "space_group": "C2", "share_of_atoms": 0.8, "formation_energy_eV_per_atom": -2.529, "structure_is_from": "our own calculations"}, {"formula": "LiCl", "space_group": "Fm-3m", "share_of_atoms": 0.2, "formation_energy_eV_per_atom": -2.126, "structure_is_from": "the Materials Project"}], "energy_above_that_mixture_meV_per_atom": -18}, "structure": {"cell": {"a": 10.156}, "sites": [["Rb", "8c", 0.25, 0.25, 0.25], ["Li", "4a", 0, 0, 0], ["Lu", "4b", 0.5, 0.5, 0.5], ["Cl", "24e", 0.2481, 0, 0]], "relaxed_in": "r²SCAN+rVV10", "before_relaxation": {"source": "a calculated one from the Alexandria database", "space_group": "Fm-3m", "cell": {"a": 10.371}, "sites": [["Rb", "8c", 0.25, 0.25, 0.25], ["Li", "4a", 0, 0, 0], ["Lu", "4b", 0.5, 0.5, 0.5], ["Cl", "24e", 0.2512, 0, 0]]}}, "notes_on_the_results": {"notes": ["Through its 6 Cl, Li shares corners with 6 Lu. Through its 6 Cl, Lu shares corners with 6 Li. That count leaves out Rb.", "The relaxed crystal is itself among the listed phases, one built by analogy with a form of Rb₂LiTmCl₆.", "No moments survive from a start with parallel spins.", "The band gap is direct, at Γ."], "on_the_method": {"known_error": "On compounds with a large volume per atom in our tests, it missed measured formation enthalpies by 0.06 eV per atom and volumes by 1.7% on average. Its competing phases and elements may have used any of our builds. Put on one zero, their energies agreed within 0.13 meV per atom in nine of ten, but about one magnetic run in fifty ended in another state."}}, "run_times": {"relaxation_and_ground_state": ["The learned potential PET-MAD, first guess at the structure, which DFT may not use (10 atoms): 12 s on 4 vCPUs (AMD EPYC).", "r²SCAN+rVV10 single point, 2 runs (10 atoms): 10 s (6×6×6 k-mesh) and 11 s (4×4×4 k-mesh, spin-polarised) on 4 vCPUs (Intel Xeon).", "r²SCAN+rVV10 relaxation (10 atoms, 4×4×4 k-mesh, 5 steps): 13 s on 4 vCPUs (Intel Xeon).", "r²SCAN+rVV10 single point with band energies, 2 runs (10 atoms, 4×4×4 k-mesh): 7 s (bands at 2 k-points) and 11 s (bands at 20 k-points) on 4 vCPUs (Intel Xeon).", "Together these used 4.3 vCPU-minutes."]}}